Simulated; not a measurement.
{"material": "Al(001) on TaSi₂(11−21) (C40 structure)", "family": "metal films on silicides and a germanide", "design": {"metal": "Al(001)", "substrate": "TaSi2(11-21)"}, "interface": "Al(001) on TaSi₂(11−21) (C40 structure)", "metal_structure": "fcc", "model": "A clean film on a clean face, at 0 K. It is strained to a common cell with at least six of its atoms to a layer, and never to a smaller one or a multiple of that, even where the two lattices match, so it usually meets the face at many different sites. The work of adhesion is the work to part them, or twice the metal's surface energy if that is less. The contact angle follows from it by the Young–Dupré equation.", "method": "r²SCAN+rVV10 with PAW at 450 eV, in the DFT code. The learned potential PET-MAD searched for the face's reconstruction and the film's placing, and DFT relaxed the lowest that it found, with the ceramic's lower half held and the film's outer layers rigid. There is no dipole correction. Each material's crystal and surface energy, and an insulator's band edges, were calculated once beforehand, and aren't among this design's timed runs.", "check_against_measurements": {"summary": "No measurement of wetting was found for these crystals, so the values are unchecked. On insulating oxides and halides, the same method's changes were 0.73 J/m² off, against 0.84 for predicting none.", "properties": {}}, "caution": "Some of these results are doubtful; see the notes after them.", "work_of_adhesion_J_per_m2": 2.39, "work_to_part_J_per_m2": 2.51, "work_to_part_before_sides_relax_J_per_m2": 2.86, "work_to_part_by_PET_MAD_J_per_m2": 2.27, "contact_angle_degrees": 0, "metal_surface_energy_J_per_m2": 1.2, "ceramic_surface_energy_mean_of_both_faces_J_per_m2": 2.35, "first_layer_above_highest_ceramic_atom_angstrom": 1.84, "first_layer_to_nearest_ceramic_atom": {"Al–Si": {"least_angstrom": 2.45, "mean_angstrom": 2.67}, "Al–Ta": {"least_angstrom": 2.61, "mean_angstrom": 2.92}}, "in_the_top_angstrom_of_a_cell_of_the_bare_face": "6 Si and 3 Ta", "area_angstrom2": 115.2, "film_principal_strains": [-0.0109, -0.0244], "angle_as_laid_between_film_shortest_in_plane_bond_and_face_shortest_repeat_degrees": 30.6, "k_mesh": [3, 2, 1], "crystals": ["TaSi₂ is indexed in P6422, with a = 4.767 Å, c = 6.556 Å, as DFT relaxed it. It started from the Crystallography Open Database's entry 1532207, which PET-MAD relaxed first."], "structure_relaxed_by_PET_MAD": {"cell_angstrom": [[-4.205, 7.105, 0.0], [-12.006, -7.105, 0.0], [0.0, 0.0, 26.601]], "elements": ["Si", "Si", "Ta", "Ta", "Si", "Si", "Ta", "Ta", "Si", "Si", "Si", "Si", "Si", "Si", "Ta", "Ta", "Si", "Si", "Si", "Si", "Ta", "Ta", "Si", "Si", "Ta", "Ta", "Si", "Si", "Si", "Si", "Si", "Si", "Ta", "Ta", "Si", "Si", "Si", "Si", "Ta", "Ta", "Si", "Si", "Ta", "Ta", "Si", "Si", "Si", "Si", "Si", "Si", "Ta", "Ta", "Si", "Si", "Si", "Si", "Ta", "Ta", "Si", "Si", "Ta", "Ta", "Si", "Si", "Si", "Si", "Si", "Si", "Ta", "Ta", "Si", "Si", "Al", "Al", "Al", "Al", "Al", "Al", "Al", "Al", "Al", "Al", "Al", "Al", "Al", "Al", "Al", "Al", "Al", "Al", "Al", "Al", "Al", "Al", "Al", "Al", "Al", "Al", "Al", "Al", "Al", "Al", "Al", "Al", "Al", "Al", "Al", "Al", "Al", "Al", "Al", "Al", "Al", "Al", "Al", "Al", "Al", "Al", "Al", "Al", "Al", "Al", "Al", "Al", "Al", "Al", "Al", "Al", "Al", "Al", "Al", "Al"], "positions_angstrom": [[-13.437, -2.364, 5.5], [-5.331, -2.364, 5.5], [-11.976, -4.677, 5.718], [-8.075, 2.428, 5.718], [-6.653, 0.162, 5.658], [-14.758, 0.162, 5.658], [-10.946, -1.78, 5.982], [-7.045, 5.326, 5.982], [-4.109, 0.518, 5.812], [-12.215, 0.518, 5.812], [-5.607, 3.129, 5.872], [-9.507, -3.976, 5.872], [-2.431, 2.537, 6.167], [-10.536, 2.537, 6.167], [-3.832, 4.926, 6.389], [-7.732, -2.179, 6.389], [-1.007, 0.098, 6.205], [-9.112, 0.098, 6.205], [-6.672, 1.582, 7.733], [-10.572, -5.523, 7.733], [-13.396, -0.744, 7.795], [-5.291, -0.744, 7.795], [-12.022, -3.07, 7.862], [-8.121, 4.035, 7.862], [-4.177, 2.273, 8.046], [-12.282, 2.273, 8.046], [-10.873, -0.159, 8.087], [-2.768, -0.159, 8.087], [-9.575, -2.397, 8.165], [-5.674, 4.708, 8.165], [-3.903, 6.522, 8.469], [-7.804, -0.583, 8.469], [-1.067, 1.767, 8.523], [-9.172, 1.767, 8.523], [-14.44, -2.988, 8.577], [-6.335, -2.988, 8.577], [-11.996, -1.522, 9.961], [-3.894, -1.552, 9.986], [-10.595, -3.885, 10.01], [-6.699, 3.199, 10.027], [-5.282, 0.903, 10.068], [-13.384, 0.911, 10.036], [-9.528, -0.865, 10.409], [-5.644, 6.229, 10.429], [-4.204, 3.814, 10.366], [-8.103, -3.28, 10.389], [-2.868, 1.555, 10.369], [-10.966, 1.571, 10.376], [-13.105, -3.709, 10.649], [-9.211, 3.363, 10.732], [-14.487, -1.358, 10.751], [-6.373, -1.392, 10.765], [-11.64, -6.138, 10.766], [-7.737, 0.954, 10.81], [-5.236, 2.398, 12.212], [-9.176, -4.745, 12.155], [-3.874, 0.061, 12.272], [-12.006, 0.101, 12.236], [-10.604, -2.205, 12.274], [-6.719, 4.799, 12.325], [-2.814, 3.157, 12.553], [-10.99, 3.137, 12.667], [-4.246, 5.439, 12.636], [-8.171, -1.671, 12.683], [-1.396, 0.822, 12.579], [-9.58, 0.742, 12.618], [-6.414, 0.214, 12.858], [-14.598, 0.333, 12.921], [-11.662, -4.443, 12.822], [-7.738, 2.496, 12.956], [-13.021, -2.125, 12.861], [-4.894, -2.271, 13.002], [-16.166, -3.095, 14.758], [-14.223, -0.762, 15.112], [-12.038, 1.399, 14.736], [-9.559, 2.502, 15.012], [-19.15, -3.064, 15.052], [-15.021, -5.623, 14.668], [-13.295, -3.387, 14.969], [-11.147, -1.198, 14.712], [-8.214, 0.078, 14.754], [-17.905, -5.438, 14.975], [-17.69, -0.77, 14.636], [-15.846, 1.556, 15.167], [-13.741, 3.628, 14.463], [-11.131, 4.731, 14.966], [-20.745, -0.721, 14.978], [-18.831, -1.363, 17.084], [-16.348, -0.179, 17.038], [-13.847, 1.383, 16.945], [-11.596, 2.905, 17.085], [-9.204, 4.314, 17.032], [-17.405, -3.746, 17.094], [-14.925, -2.492, 17.11], [-12.492, -1.021, 17.105], [-10.195, 0.516, 16.831], [-7.786, 1.913, 17.071], [-16.069, -6.136, 17.104], [-13.605, -4.924, 17.1], [-11.192, -3.425, 17.01], [-8.929, -1.892, 16.79], [-6.471, -0.456, 16.946], [-16.895, -1.916, 19.106], [-14.494, -0.495, 19.106], [-12.092, 0.926, 19.106], [-9.691, 2.347, 19.106], [-19.296, -3.337, 19.106], [-15.493, -4.284, 19.106], [-13.092, -2.863, 19.106], [-10.691, -1.442, 19.106], [-8.29, -0.021, 19.106], [-17.894, -5.705, 19.106], [-18.296, 0.452, 19.106], [-15.895, 1.873, 19.106], [-13.494, 3.294, 19.106], [-11.093, 4.715, 19.106], [-20.697, -0.969, 19.106], [-18.796, -1.442, 21.101], [-16.395, -0.021, 21.101], [-13.994, 1.4, 21.101], [-11.593, 2.821, 21.101], [-9.191, 4.242, 21.101], [-17.394, -3.811, 21.101], [-14.993, -2.39, 21.101], [-12.592, -0.969, 21.101], [-10.191, 0.452, 21.101], [-7.79, 1.873, 21.101], [-15.993, -6.179, 21.101], [-13.592, -4.758, 21.101], [-11.191, -3.337, 21.101], [-8.789, -1.916, 21.101], [-6.388, -0.495, 21.101]]}, "structure_relaxed_by_DFT": {"cell_angstrom": [[-4.205, 7.105, 0.0], [-12.006, -7.105, 0.0], [0.0, 0.0, 26.601]], "elements": ["Si", "Si", "Ta", "Ta", "Si", "Si", "Ta", "Ta", "Si", "Si", "Si", "Si", "Si", "Si", "Ta", "Ta", "Si", "Si", "Si", "Si", "Ta", "Ta", "Si", "Si", "Ta", "Ta", "Si", "Si", "Si", "Si", "Si", "Si", "Ta", "Ta", "Si", "Si", "Si", "Si", "Ta", "Ta", "Si", "Si", "Ta", "Ta", "Si", "Si", "Si", "Si", "Si", "Si", "Ta", "Ta", "Si", "Si", "Si", "Si", "Ta", "Ta", "Si", "Si", "Ta", "Ta", "Si", "Si", "Si", "Si", "Si", "Si", "Ta", "Ta", "Si", "Si", "Al", "Al", "Al", "Al", "Al", "Al", "Al", "Al", "Al", "Al", "Al", "Al", "Al", "Al", "Al", "Al", "Al", "Al", "Al", "Al", "Al", "Al", "Al", "Al", "Al", "Al", "Al", "Al", "Al", "Al", "Al", "Al", "Al", "Al", "Al", "Al", "Al", "Al", "Al", "Al", "Al", "Al", "Al", "Al", "Al", "Al", "Al", "Al", "Al", "Al", "Al", "Al", "Al", "Al", "Al", "Al", "Al", "Al", "Al", "Al"], "positions_angstrom": [[-13.437, -2.364, 5.5], [-5.331, -2.364, 5.5], [-11.976, -4.677, 5.718], [-8.075, 2.428, 5.718], [-6.653, 0.162, 5.658], [-14.758, 0.162, 5.658], [-10.946, -1.78, 5.982], [-7.045, 5.326, 5.982], [-4.109, 0.518, 5.812], [-12.215, 0.518, 5.812], [-5.607, 3.129, 5.872], [-9.507, -3.976, 5.872], [-2.431, 2.537, 6.167], [-10.536, 2.537, 6.167], [-3.832, 4.926, 6.389], [-7.732, -2.179, 6.389], [-1.007, 0.098, 6.205], [-9.112, 0.098, 6.205], [-6.672, 1.582, 7.733], [-10.572, -5.523, 7.733], [-13.396, -0.744, 7.795], [-5.291, -0.744, 7.795], [-12.022, -3.07, 7.862], [-8.121, 4.035, 7.862], [-4.177, 2.273, 8.046], [-12.282, 2.273, 8.046], [-10.873, -0.159, 8.087], [-2.768, -0.159, 8.087], [-9.575, -2.397, 8.165], [-5.674, 4.708, 8.165], [-3.903, 6.522, 8.469], [-7.804, -0.583, 8.469], [-1.067, 1.767, 8.523], [-9.172, 1.767, 8.523], [-14.44, -2.988, 8.577], [-6.335, -2.988, 8.577], [-11.99, -1.517, 9.976], [-3.886, -1.558, 10.004], [-10.59, -3.873, 10.038], [-6.691, 3.199, 10.046], [-5.267, 0.891, 10.072], [-13.379, 0.908, 10.043], [-9.52, -0.862, 10.437], [-5.633, 6.228, 10.44], [-4.194, 3.822, 10.384], [-8.089, -3.277, 10.403], [-2.859, 1.56, 10.392], [-10.961, 1.578, 10.384], [-13.103, -3.695, 10.636], [-9.197, 3.367, 10.723], [-14.474, -1.363, 10.772], [-6.354, -1.396, 10.794], [-11.642, -6.138, 10.766], [-7.729, 0.946, 10.825], [-5.222, 2.384, 12.23], [-9.176, -4.728, 12.189], [-3.856, 0.041, 12.283], [-11.997, 0.11, 12.241], [-10.586, -2.193, 12.361], [-6.688, 4.817, 12.39], [-2.781, 3.171, 12.557], [-10.954, 3.137, 12.642], [-4.231, 5.483, 12.676], [-8.15, -1.662, 12.728], [-1.374, 0.794, 12.605], [-9.564, 0.736, 12.666], [-6.387, 0.246, 12.891], [-14.6, 0.364, 12.936], [-11.678, -4.436, 12.793], [-7.733, 2.521, 12.939], [-12.997, -2.107, 12.895], [-4.876, -2.277, 13.041], [-16.186, -3.094, 14.755], [-14.23, -0.743, 15.096], [-12.105, 1.469, 14.728], [-9.584, 2.475, 15.022], [-19.228, -3.092, 15.096], [-15.038, -5.591, 14.681], [-13.241, -3.34, 15.0], [-10.936, -0.987, 14.713], [-8.211, 0.08, 14.772], [-17.924, -5.419, 15.017], [-17.799, -0.797, 14.589], [-15.828, 1.595, 15.169], [-13.846, 3.636, 14.548], [-11.14, 4.691, 14.973], [-20.77, -0.718, 14.999], [-18.856, -1.36, 17.052], [-16.36, -0.177, 17.001], [-13.885, 1.364, 16.974], [-11.619, 2.885, 17.058], [-9.23, 4.29, 17.041], [-17.421, -3.732, 17.074], [-14.924, -2.494, 17.073], [-12.482, -1.029, 17.03], [-10.2, 0.534, 16.881], [-7.784, 1.916, 17.044], [-16.083, -6.134, 17.076], [-13.609, -4.917, 17.069], [-11.193, -3.429, 16.992], [-8.918, -1.896, 16.813], [-6.478, -0.455, 16.953], [-16.898, -1.928, 19.073], [-14.497, -0.507, 19.073], [-12.096, 0.914, 19.073], [-9.695, 2.335, 19.073], [-19.3, -3.349, 19.073], [-15.497, -4.296, 19.073], [-13.096, -2.875, 19.073], [-10.695, -1.454, 19.073], [-8.293, -0.033, 19.073], [-17.898, -5.717, 19.073], [-18.3, 0.441, 19.073], [-15.899, 1.862, 19.073], [-13.498, 3.283, 19.073], [-11.097, 4.704, 19.073], [-20.701, -0.98, 19.073], [-18.8, -1.454, 21.068], [-16.399, -0.033, 21.068], [-13.998, 1.388, 21.068], [-11.596, 2.809, 21.068], [-9.195, 4.23, 21.068], [-17.398, -3.822, 21.068], [-14.997, -2.401, 21.068], [-12.596, -0.98, 21.068], [-10.195, 0.441, 21.068], [-7.794, 1.862, 21.068], [-15.997, -6.191, 21.068], [-13.596, -4.77, 21.068], [-11.194, -3.349, 21.068], [-8.793, -1.928, 21.068], [-6.392, -0.507, 21.068]]}, "work_of_adhesion_is_capped": "The calculated work to part is larger than the metal's own work of cohesion, so the work of adhesion is the latter. The work to part is the interface's, and a margin of under about 0.1 J/m² doesn't settle which would break first.", "notes_on_the_results": {"warnings": ["The first layer's atoms have moved sideways against one another by 0.7 Å in rms, so that layer has turned or rearranged under the rest of the film, and the results are for that structure. In PET-MAD this placing takes 2.27 J/m² to part, against a median of 2.27 for all 16."]}, "run_times": ["search of a film's placings with PET-MAD (132 atoms): 129 s on 16 vCPUs (AMD EPYC).", "r²SCAN+rVV10 relaxation of a slab, 5 runs (60 to 132 atoms): 19 to 217 s each on 16 vCPUs (AMD EPYC)."]}